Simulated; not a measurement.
{"formula": "Ge4SeS3", "space_group": "P-1", "property": "a dopant's or impurity's charge states, levels and formation energy", "of": {"defect": "Ti on Ge's site", "site": ["Ge", "2i", 0.3783, 0.2491, 0.8775]}, "series": ["Guests on Ge's site in Ge4SeS3 (P-1)", "Ti on Ge's site in different crystals"], "results": {"r²SCAN+rVV10": {"method": {"name": "r²SCAN+rVV10 supercell at one k-point, searched from several starting structures in PBEsol, corrected for its size, and set against HSE06's band edges, with the energies of the states that are stable or nearly so from a larger supercell of 144 atoms at four k-points", "program": "VASP 6.6.1 for the supercells and the alignment of the band edges, and our DFT code for the host's permittivities, gap in HSE06 and competing phases, with our own scripts for the search, the relaxations and the size correction", "known_error": "As it's run here, against 45 measured levels of 3d metals on a site (19 in Si or Ge), this method was 0.21 eV off on average, or 17% of the gap (101% at worst), and mostly too high, where guessing mid-gap is 24% off. Any that it didn't find in the gap (8) count as at its edge. That missed our pass mark, since it often mistook the change from one guest to another. As it's run here, 30 levels of 3d metals were 0.19 eV from measured ones on average, or 22% of their mean depth, and mostly too high. Any that it didn't find in the gap (1) count as at its edge. The tests of the method as it's run here weren't blind: the calculation, and our rules for which values count, were refined after results on those cases had been seen, though nothing was fitted to them. With earlier builds and no larger supercell, a blind test passed our mark on 28 levels of Ti to Cu, nearly all in tetrahedral semiconductors, whose depths were 0.18 eV from measured ones on average (21% of the mean depth), though both in gaps of over 3.5 eV were 0.8 eV too high. Formation energies were checked only for 8 interstitial 3d metals in Si, and were 0.43 eV (16%) from measured ones on average, and mostly too low.", "formation_energies": "They are VASP's, all lowered by 0.05 eV, which is our DFT code's difference from it on single points at a charge of 0, each with its own elements. That is because VASP's PAW files here are lighter."}, "values": {"host_band_gap_in_HSE06_eV": 1.62, "stable_charges": [2, 1, 0, -2], "further_charges_may_be_stable": true, "transition_levels": [{"charges": "+2/+1", "above_valence_band_eV": 0.05, "below_conduction_band_eV": 1.57}, {"charges": "+1/0", "above_valence_band_eV": 0.67, "below_conduction_band_eV": 0.95}, {"charges": "0/-2", "above_valence_band_eV": 1.32, "below_conduction_band_eV": 0.29}], "formation_energy_with_fermi_level_at_valence_band_top_eV": {"+2": -2.15, "+1": -2.1, "0": -1.43, "-1": -0.1, "-2": 1.22}, "formation_energy_with_fermi_level_in_mid_gap_eV": -1.43, "growth_for_these_energies": {"chemical_potentials_from_elements_at_0_K_eV": {"Ti": 0.0, "Ge": 0.0}}, "unpaired_electrons": {"+2": 0, "+1": 1, "0": 2, "-2": 2}, "capture_of_a_carrier": {"check_of_the_relaxation_energy": {"method": "r²SCAN+rVV10 in VASP, on its own structures, corrected for each cell's size", "in_the_first_supercell_at_one_k_point_eV": 0.17, "in_144_atoms_with_four_k_points_eV": 0.16}, "charge_before": 1, "captures": "electron", "zero_phonon_line_eV": 0.95, "relaxation_energy_eV": 0.17, "mean_phonon_energy_meV": 31, "huang_rhys_factor": 5.4, "classical_barrier_to_nonradiative_capture_eV": 0.91}}, "bader_charges": {"method": "Bader's partition of r²SCAN+rVV10's density in our DFT code, on VASP's structures and spins, in units of e. They are usually much smaller than formal charges.", "by_the_cell's_charge": {"+2": {"guest": 1.79, "atom_that_it_replaces": 0.86, "nearest_neighbours": [{"element": "S", "count": 5, "mean_charge": -0.89, "in_the_perfect_crystal": -0.86}]}, "+1": {"guest": 1.63, "atom_that_it_replaces": 0.86, "nearest_neighbours": [{"element": "S", "count": 4, "mean_charge": -0.94, "in_the_perfect_crystal": -0.86}]}, "0": {"guest": 1.45, "atom_that_it_replaces": 0.86, "nearest_neighbours": [{"element": "Ge", "count": 1, "mean_charge": 0.74, "in_the_perfect_crystal": 0.86}, {"element": "S", "count": 4, "mean_charge": -0.96, "in_the_perfect_crystal": -0.86}]}, "−2": {"guest": 1.38, "atom_that_it_replaces": 0.86, "nearest_neighbours": [{"element": "Ge", "count": 2, "mean_charge": 0.4, "in_the_perfect_crystal": 0.83}, {"element": "S", "count": 4, "mean_charge": -0.98, "in_the_perfect_crystal": -0.86}]}}}, "second_code": {"method": "Our DFT code repeated the stable states in r²SCAN+rVV10 as single points on VASP's structures and spins, with its own PAW files and its own energies of the elements. It then searched each for a lower electronic state, with the spin free and the atoms held. The structures, the band edges, any change in a larger supercell and any hydrogen-like estimate are taken from the first calculation, so those aren't checked.", "levels_above_valence_band": {"(+2/+1)": {"VASP_eV": 0.05, "dft_eV": 0.01, "difference_as_percent_of_the_gap": -2.1}, "(+1/0)": {"VASP_eV": 0.67, "dft_eV": 0.68, "difference_as_percent_of_the_gap": 0.5}, "(0/−2)": {"VASP_eV": 1.32, "dft_eV": 1.35, "difference_as_percent_of_the_gap": 1.3}}, "formation_energy_from_the_elements_in_mid_gap": {"VASP_eV": -1.38, "dft_eV": -1.43, "difference_as_percent": -3.8}, "search_by_charge": {"+2": "It found no state more than 0.05 eV lower.", "+1": "It found no state more than 0.05 eV lower.", "0": "It found no state more than 0.05 eV lower.", "−2": "It found no state more than 0.05 eV lower."}}, "g0w0": {"method": "Our DFT code ran G₀W₀ from r²SCAN, without spin–orbit coupling, on the host's own cell, with a k-mesh of 3×3×2, and on the defect's closed shells, with the supercell's 64 sites and one k-point. A closed shell's quasiparticle gives the level with the atoms held, and our own code corrects that for the cell's size, taking its charge as a point. VASP's energy of the relaxation that follows is added where an electron leaves, and subtracted where one arrives. A level that takes several electrons at once is the mean of its steps. These levels weren't converged in the cell's size or checked against measurements, and a d or f level can depend strongly on the functional from which G₀W₀ starts.", "host's_gap_eV": 1.77, "levels": {"(+2/+1)": {"r²SCAN+rVV10's_level_as_percent_of_HSE06's_gap": 3, "G₀W₀'s_level_above_its_valence_band_eV": 0.18, "as_percent_of_its_gap": 10, "steps": [{"from_charge": 2, "to_charge": 1, "G₀W₀'s_level_with_the_atoms_held_eV": 0.62, "r²SCAN+rVV10's_relaxation_energy_eV": 0.47, "change_in_a_larger_supercell_eV": 0.04}]}}}}, "HSE06": {"method": {"name": "HSE06 supercell at one k-point, with the atoms relaxed from where r²SCAN+rVV10 left them after a search in PBEsol, and corrected for its size, with r²SCAN+rVV10's changes of energy in a larger supercell of 144 atoms at four k-points", "program": "Our DFT code, after the semilocal runs in VASP 6.6.1, with our own scripts for the search, the relaxations and the size correction", "known_error": "As it's run here, against 45 measured levels of 3d metals on a site (19 in Si or Ge), this method was 0.18 eV off on average, or 16% of the gap (101% at worst), where guessing mid-gap is 24% off. Any that it didn't find in the gap (7) count as at its edge. That missed our pass mark, since it often mistook the change from one guest to another. As it's run here, 30 levels of 3d metals were 0.18 eV from measured ones on average, or 21% of their mean depth. Any that it didn't find in the gap (5) count as at its edge. The tests of the method as it's run here weren't blind: the calculation, and our rules for which values count, were refined after results on those cases had been seen, though nothing was fitted to them."}, "values": {"host_band_gap_eV": 1.64, "stable_charges": [1, 0, -2], "transition_levels": [{"charges": "+1/0", "above_valence_band_eV": 0.64, "below_conduction_band_eV": 0.99}, {"charges": "0/-2", "above_valence_band_eV": 1.48, "below_conduction_band_eV": 0.16}], "capture_of_a_carrier": {"check_of_the_relaxation_energy": {"method": "r²SCAN+rVV10 in VASP, on its own structures, corrected for each cell's size", "in_the_first_supercell_at_one_k_point_eV": 0.17, "in_144_atoms_with_four_k_points_eV": 0.16}, "charge_before": 1, "captures": "electron", "zero_phonon_line_eV": 0.99, "relaxation_energy_eV": 0.22, "mean_phonon_energy_meV": 34, "huang_rhys_factor": 6.4, "classical_barrier_to_nonradiative_capture_eV": 0.7, "emission_peak_if_radiative_eV": 0.78, "emission_width_at_300_K_eV": 0.27}}}, "DD-RSH-CAM": {"method": {"name": "DD-RSH-CAM supercell at one k-point, with the atoms relaxed from where r²SCAN+rVV10 left them after a search in PBEsol, and also from where the other hybrid did, and corrected for its size, with r²SCAN+rVV10's changes of energy in a larger supercell of 144 atoms at four k-points", "program": "Our DFT code, after the semilocal runs in VASP 6.6.1, with our own scripts for the search, the relaxations and the size correction", "known_error": "As it's run here, against 42 measured levels of 3d metals on a site (19 in Si or Ge), this method was 0.23 eV off on average, or 19% of the gap (89% at worst), where guessing mid-gap is 24% off. Any that it didn't find in the gap (7) count as at its edge. That missed our pass mark, since it often mistook the change from one guest to another. It gave no value for 3 more. As it's run here, 27 levels of 3d metals were 0.44 eV from measured ones on average, or 51% of their mean depth. We count that as a miss. Any that it didn't find in the gap (7) count as at its edge. It gave no value for 3 more, which may be the harder ones. The tests of the method as it's run here weren't blind: the calculation, and our rules for which values count, were refined after results on those cases had been seen, though nothing was fitted to them."}, "values": {"host_band_gap_eV": 1.57, "stable_charges": null, "transition_levels": [{"charges": "+1/0", "above_valence_band_eV": null, "below_conduction_band_eV": null}, {"charges": "0/-2", "above_valence_band_eV": null, "below_conduction_band_eV": null}]}}}, "formation_energy_from_the_elements_in_mid_gap": {"about": "The guest comes from its element at 0 K, and any atom that it replaces returns to its own, so no compound limits their chemical potentials. The Fermi level is in the middle of HSE06's gap, and each method has its own lowest charge there. The elements have r²SCAN's structures and magnetic orders in each method, but for weak moments and moves worth under 0.05 eV, and any change that r²SCAN found in a larger supercell is added in each. Unless it's noted otherwise, the r²SCAN and rev-vdW-DF2 values are VASP's, shifted by our DFT code's difference from it on single points in r²SCAN. The HSE06 value comes from the same code and supercells as its levels, with no dispersion forces. The rev-vdW-DF2 value comes from single points in VASP on r²SCAN's structures and spins, at each charge within 0.5 eV of the lowest in r²SCAN. HSE06's and rev-vdW-DF2's formation energies haven't been checked against measurements. HSE06's value rests on elemental Ti, and a hybrid is poorly suited to a metal with partly filled d bands.", "r²SCAN+rVV10": {"program": "VASP, shifted towards our DFT code", "charge": 0, "energy_eV": -1.43}, "HSE06": {"program": "our DFT code", "charge": 0, "energy_eV": -1.78, "by_charge_with_fermi_level_at_valence_band_top_eV": {"+1": -2.43, "0": -1.78, "−2": 1.18}}, "rev-vdW-DF2": {"program": "VASP, shifted towards our DFT code", "charge": 0, "energy_eV": -0.7}, "agreement": {"on_the_sign": "they agree", "spread_eV": 1.08, "spread_as_percent_of_the_mean_size": 83}}, "explaining_quantities": {"about": "These are for the first supercell, and the charges that came out stable, except those whose energy is only an estimate. Each functional relaxes from the last one's structure, and stops once it's predicted to gain under 8 meV more (16 in r²SCAN, after its first step), so distances may be a few hundredths of an Å off its own minimum, or still the last one's. One k-point can split bonds that should be equal, by as much as 6% for a soft centre in a narrow gap, and so a splitting of that size doesn't show a real distortion. A guest's move off its site may be false too. Orbitals are Kohn–Sham ones at the supercell's one k-point, which misses the band edges, and count from that functional's own valence-band top with no correction for the cell's charge, so they aren't transition levels. The nearest atoms needn't all be bonded.", "host_band_edges_on_r²SCAN+rVV10's_structure_with_the_mean_potentials_aligned": {"r²SCAN+rVV10": {"valence_band_top_eV": 0.0, "conduction_band_bottom_eV": 1.24}, "HSE06": {"valence_band_top_eV": -0.19, "conduction_band_bottom_eV": 1.43}}, "host_static_permittivity_in_r²SCAN_principal_values": [16.8, 17.2, 20.9], "r²SCAN+rVV10": {"moments_and_shares": "within VASP's atomic spheres", "nearest_atoms_of_the_replaced_atom_Å": {"S": [2.44, 2.44, 2.45]}, "by_charge": {"+2": {"nearest_atoms_Å": {"S": [2.27, 2.4, 2.44, 2.52, 2.61]}, "guest_off_its_site_Å": 0.74, "largest_move_of_a_host_atom_Å": 0.46, "the_cell's_moment_μB": 0, "highest_filled_orbital": {"percent_on_the_guest": 2}, "lowest_empty_orbital": {"eV": 0.58, "percent_on_the_guest": 78}}, "+1": {"nearest_atoms_Å": {"S": [2.39, 2.42, 2.47, 2.61]}, "guest_off_its_site_Å": 0.61, "largest_move_of_a_host_atom_Å": 0.57, "the_cell's_moment_μB": 1, "moment_on_the_guest_μB": 0.88, "highest_filled_orbital": {"eV": -0.15, "percent_on_the_guest": 73}, "lowest_empty_orbital": {"eV": 0.65, "percent_on_the_guest": 78}}, "0": {"nearest_atoms_Å": {"S": [2.45, 2.48, 2.54, 2.61], "Ge": [2.97, 3.05]}, "guest_off_its_site_Å": 0.67, "largest_move_of_a_host_atom_Å": 0.58, "the_cell's_moment_μB": 2, "moment_on_the_guest_μB": 1.4, "highest_filled_orbital": {"eV": 0.58, "percent_on_the_guest": 79}, "lowest_empty_orbital": {"eV": 1.28, "percent_on_the_guest": 64}}, "-2": {"nearest_atoms_Å": {"S": [2.47, 2.48, 2.58, 2.6], "Ge": [2.66, 2.69]}, "guest_off_its_site_Å": 0.77, "largest_move_of_a_host_atom_Å": 0.62, "the_cell's_moment_μB": 2, "moment_on_the_guest_μB": 1.3, "highest_filled_orbital": {"eV": 0.83, "percent_on_the_guest": 70}, "lowest_empty_orbital": {"eV": 1.34, "percent_on_the_guest": 6}}}}, "HSE06": {"moments_and_shares": "Hirshfeld's and Voronoi's, in our DFT code", "nearest_atoms_of_the_replaced_atom_Å": {"S": [2.43, 2.44, 2.44]}, "by_charge": {"+1": {"nearest_atoms_Å": {"S": [2.4, 2.42, 2.47, 2.6]}, "guest_off_its_site_Å": 0.61, "largest_move_of_a_host_atom_Å": 0.56, "the_cell's_moment_μB": 1, "moment_on_the_guest_μB": 0.94, "highest_filled_orbital": {"eV": -0.26, "percent_on_the_guest": 1}, "lowest_empty_orbital": {"eV": 1.34, "percent_on_the_guest": 50}}, "0": {"nearest_atoms_Å": {"S": [2.51, 2.51, 2.59, 2.65], "Ge": [3.03, 3.06]}, "guest_off_its_site_Å": 0.62, "largest_move_of_a_host_atom_Å": 0.47, "the_cell's_moment_μB": 2, "moment_on_the_guest_μB": 1.64, "highest_filled_orbital": {"eV": 0.14, "percent_on_the_guest": 63}, "lowest_empty_orbital": {"eV": 1.72, "percent_on_the_guest": 2}}, "-2": {"nearest_atoms_Å": {"S": [2.49, 2.49, 2.62, 2.63], "Ge": [2.69, 2.69]}, "guest_off_its_site_Å": 0.76, "largest_move_of_a_host_atom_Å": 0.55, "the_cell's_moment_μB": 2, "moment_on_the_guest_μB": 1.53, "highest_filled_orbital": {"eV": 0.65, "percent_on_the_guest": 7}, "lowest_empty_orbital": {"eV": 1.77, "percent_on_the_guest": 2}}}}, "DD-RSH-CAM": {"moments_and_shares": "Hirshfeld's and Voronoi's, in our DFT code", "nearest_atoms_of_the_replaced_atom_Å": {"S": [2.44, 2.44, 2.45]}, "by_charge": {"+1": {"is_settled": false, "nearest_atoms_Å": {"S": [2.41, 2.43, 2.47, 2.59]}, "guest_off_its_site_Å": 0.61, "largest_move_of_a_host_atom_Å": 0.56, "the_cell's_moment_μB": 1, "moment_on_the_guest_μB": 0.96, "highest_filled_orbital": {"eV": -0.25, "percent_on_the_guest": 1}, "lowest_empty_orbital": {"eV": 1.45, "percent_on_the_guest": 35}}, "0": {"is_settled": false, "nearest_atoms_Å": {"S": [2.53, 2.53, 2.61, 2.68], "Ge": [3.06, 3.07]}, "guest_off_its_site_Å": 0.6, "largest_move_of_a_host_atom_Å": 0.43, "the_cell's_moment_μB": 2, "moment_on_the_guest_μB": 1.7, "highest_filled_orbital": {"eV": -0.15, "percent_on_the_guest": 23}, "lowest_empty_orbital": {"eV": 1.67, "percent_on_the_guest": 2}}, "-2": {"is_settled": false, "nearest_atoms_Å": {"S": [2.5, 2.5, 2.62, 2.67], "Ge": [2.76, 2.76]}, "guest_off_its_site_Å": 0.72, "largest_move_of_a_host_atom_Å": 0.51, "the_cell's_moment_μB": 2, "moment_on_the_guest_μB": 1.6, "highest_filled_orbital": {"eV": 0.71, "percent_on_the_guest": 6}, "lowest_empty_orbital": {"eV": 1.73, "percent_on_the_guest": 1}}}}}, "structure": {"host": {"relaxed_in": "r²SCAN+rVV10", "relaxed_by": "our DFT code", "cell": {"a": 5.773, "b": 5.773, "c": 11.269, "alpha": 101.96, "beta": 101.63, "gamma": 101.46}, "sites": [["Ge", "2i", 0.1141, 0.2519, 0.1172], ["Ge", "2i", 0.2436, 0.6238, 0.6297], ["Ge", "2i", 0.2426, 0.8629, 0.371], ["Ge", "2i", 0.3783, 0.2491, 0.8775], ["Se", "2i", 0.299, 0.2985, 0.3499], ["S", "2i", 0.1939, 0.2135, 0.657], ["S", "2i", 0.2077, 0.6946, 0.1495], ["S", "2i", 0.2966, 0.8087, 0.8512]], "starting_structure": "an ordered model of a disordered alloy, made by putting other elements into a structure from the Materials Project or the Crystallography Open Database and relaxing it with the learned potential PET-OMat"}, "defect_in_r²SCAN+rVV10": {"supercell_vectors_Å": [[2.353, -11.303, 0.0], [-11.546, -0.059, -0.001], [-3.515, 2.827, -10.665]], "the_16_nearest_atoms_from_the_guest_by_charge_Å": {"+2": [["S", -0.05, 0.06, -2.27], ["S", 0.32, -2.37, 0.19], ["S", 2.42, 0.25, 0.21], ["S", -2.51, -0.07, 0.13], ["S", -0.43, 2.57, 0.11], ["Ge", -2.49, -0.37, -2.3], ["Ge", -0.14, 2.56, -2.35], ["Ge", -1.58, -1.04, 3.09], ["Ge", 0.67, 1.71, 3.14], ["Ge", -2.82, 2.34, 0.55], ["Ge", -1.98, -3.15, 0.48], ["Ge", 2.7, 2.66, 0.46], ["Ge", 3.27, -0.23, -2.06], ["Ge", 0.93, -3.18, -2.11], ["S", 1.78, -1.46, 3.33], ["S", -1.72, 1.37, 3.44]], "+1": [["S", 2.18, 0.67, -0.7], ["S", -0.15, -2.32, -0.67], ["S", -0.73, 0.54, -2.3], ["S", 1.03, -0.9, 2.23], ["Ge", -0.19, 2.31, 2.05], ["Ge", -2.38, -0.35, 1.98], ["Ge", -2.54, -2.68, -0.4], ["Ge", 2.09, 3.09, -0.41], ["S", -1.39, 3.47, -0.73], ["S", -3.72, 0.64, -0.76], ["Ge", 3.45, -0.44, 1.98], ["Ge", 2.58, 0.27, -3.1], ["S", -2.53, 2.0, 2.44], ["Ge", 0.23, -2.62, -3.08], ["Ge", 1.12, -3.38, 2.01], ["Ge", 3.26, -2.64, -0.43]], "0": [["S", 2.25, 0.63, -0.74], ["S", -0.12, -2.36, -0.76], ["S", -0.74, 0.58, -2.36], ["S", 1.06, -0.95, 2.18], ["Ge", -0.16, 2.27, 1.92], ["Ge", -2.35, -0.38, 1.9], ["Ge", -2.48, -2.7, -0.48], ["Ge", 2.11, 3.01, -0.46], ["S", -1.4, 3.49, -0.81], ["S", -3.7, 0.62, -0.84], ["S", -2.52, 1.98, 2.36], ["Ge", 3.48, -0.48, 1.91], ["Ge", 2.57, 0.28, -3.14], ["Ge", 0.21, -2.62, -3.15], ["Ge", 1.14, -3.43, 1.94], ["Ge", 3.25, -2.64, -0.52]], "-2": [["S", -0.21, -2.33, -0.8], ["S", 2.23, 0.73, -0.79], ["S", -0.78, 0.63, -2.37], ["S", 1.15, -0.97, 2.12], ["Ge", -2.05, -0.13, 1.69], ["Ge", -0.25, 2.03, 1.75], ["Ge", -2.58, -2.59, -0.48], ["Ge", 2.03, 3.1, -0.46], ["S", -1.48, 3.58, -0.87], ["S", -3.8, 0.73, -0.92], ["S", -2.61, 2.12, 2.23], ["Ge", 2.46, 0.42, -3.19], ["Ge", 3.15, -2.5, -0.59], ["Ge", 0.11, -2.53, -3.2], ["Ge", 3.56, -0.49, 1.96], ["Ge", 1.2, -3.47, 1.98]]}}}, "notes": {"on all the methods": ["Charges from +2 to −2 were calculated, in a supercell of 64 atoms whose images lie 11.5 Å apart. There, at one mean-value k-point, away from Γ, VASP relaxed 129 defect structures with PBEsol, and then, with r²SCAN+rVV10, the best at each charge that the defect held. A relaxation stops, often at its first step in the second functional, once it is predicted to gain under 4 meV more in the first or 8 meV in the second (16 after its first step), and that gain is counted. One that runs out of steps may have up to 50 meV left. The size correction (after Kumagai and Oba) uses a static permittivity of 17 to 21 by axis. Of the structures in PBEsol, 44 began from random distortions on the reported site, at charges of +2, +1, 0, −1 and −2, and four of these came to no usable end. Where PBEsol left other forms near the best there, the lowest few were relaxed in r²SCAN+rVV10 too. Last, six in PBEsol began from the best structure of a nearby charge. That stage found no clearly lower state that is counted. Each of three sites of Ge had its own search through the charges. The numbers here are for the site Ge4, on which the defect costs least in r²SCAN+rVV10, to within 0.05 eV, at a charge of 0. Of the four sites that Ge has, only three were calculated.", "The levels on the other sites are only for information, and are from r²SCAN+rVV10's energies in the first supercell, counted from HSE06's valence-band top. On Ge1 it costs 0.04 eV more in mid-gap, and has (+2/+1) at 0.01 eV; (+1/0) at 0.70 eV; (0/−2) at 1.33 eV. On Ge3 it costs 0.37 eV more in mid-gap, and has (+2/+1) at 0.20 eV; (+1/0) at 0.78 eV; (0/−1) at 1.39 eV; (−1/−2) at 1.40 eV.", "Only the nearest neighbours are listed, so longer bonds may be left out.", "An element's sites are numbered in the order in which the structure lists them.", "Every value leaves out spin–orbit coupling, which in r²SCAN+rVV10 hardly changes the host's gap.", "The host was relaxed with its symmetry kept. On a coarser k-mesh that both codes took, VASP's gap with the supercell's PAW files differs from our DFT code's in HSE06 by +0.005 eV (+0.3%), and in DD-RSH-CAM by +0.045 eV (+2.9%). The conduction-band bottom is set by our DFT code's gap, so depths below it from VASP's cells would change by as much against VASP's own.", "DD-RSH-CAM's share of exact exchange comes from the electronic permittivity in r²SCAN, and wasn't made self-consistent. Fitted to the screening in the random-phase approximation on r²SCAN's bands, its inverse range is 1.26 Å⁻¹.", "The search can still miss a lower structure. In 91 settled defects of a random sample, twelve further random starting structures at each charge that they held lowered the least energy at some Fermi level by over 0.1 eV in 11, in r²SCAN's first supercell. The median of those falls was 0.4 eV (17% of the gap), and the largest 1.9 eV. Counting unstable charges too, 27 of 424 states fell by over 0.1 eV. This record's values include no such further random structures.", "To scale any error here, 0.1 eV is 6.2% of this crystal's gap in HSE06. The tests and other runs of ours that the methods' notes cite mostly used earlier builds of the programs."], "on r²SCAN+rVV10": ["Aligned by the mean electrostatic potential, HSE06's valence-band top lies 0.19 eV below r²SCAN+rVV10's, and its conduction-band bottom 0.19 eV above r²SCAN+rVV10's, whose gap is 1.24 eV with the supercell's settings. Unless it is said below, a deep level stays put while those edges move, so its depth changes by that edge's shift.", "With r²SCAN+rVV10, VASP also relaxed the states that are stable or nearly so in a larger supercell, of 144 atoms whose images lie 15.3 Å apart, and corrected them likewise. That changed their energies by −0.02 eV at +2, +0.01 eV at +1, 0.00 eV at 0, −0.04 eV at −1 and −0.06 eV at −2. In that cell they and the perfect crystal were last relaxed with four k-points in place of one, which by itself changed their energies by up to 0.06 eV. The results include those changes, while the structures and the relaxation that follows a capture are the first cell's. Any other charge takes the change of the nearest one that was repeated. Counting from the valence-band top, the first cell alone gave (+2/+1) at 0.01 eV; (+1/0) at 0.68 eV; (0/−2) at 1.36 eV.", "The level (0/−2) takes more than one electron at once, but there the charge −1 lies 0.01 eV higher, so near that a negative U isn't shown.", "At a charge of +2, it has 5 S at 2.27 to 2.61 Å, where Ge had 3 S at 2.44 Å, and lies 0.7 Å off the site. At a charge of +1, with one unpaired electron and 86% of the atoms' spin on one Ti, it has 4 S at 2.39 to 2.61 Å, where Ge had 3 S at 2.44 Å, and lies 0.6 Å off the site. At a charge of 0, with two unpaired electrons and 83% of the atoms' spin on one Ti, it has 4 S at 2.45 to 2.61 Å and 1 Ge at 2.97 Å, where Ge had 3 S at 2.44 Å, and lies 0.7 Å off the site. At a charge of −2, with two unpaired electrons and 81% of the atoms' spin on one Ti, it has 4 S at 2.47 to 2.60 Å and 2 Ge at 2.66 to 2.69 Å, where Ge had 3 S at 2.44 Å, and lies 0.8 Å off the site.", "At a charge of +1 the defect can capture an electron from the conduction-band bottom, which frees 0.95 eV. The atoms then move, by 1.8 amu^½ Å in mass-weighted distance, and give 0.17 eV to phonons, so the emission peaks at 0.78 eV. Of that relaxation, 0.06 eV is the correction for the cell's size, mostly for the ions' polarisation beyond it. The motion and its forces are only those within the cell. By the forces that set off that motion, the phonons' mean energy is 31 meV, and so the Huang–Rhys factor is 5.4. That makes the band 0.17 eV wide at half its height in the cold, and 0.23 eV at 300 K. The two states' parabolas cross 0.91 eV up, which is the classical barrier to capture without light. Any error in HSE06's gap passes into these energies. Stiff modes rule the phonons' mean energy, so the Huang–Rhys factor is a lower bound. This isn't the light of a transition within Ti's own d or f shells, which wasn't calculated. In our tests of an earlier version of this method in GaN, emission peaks were 0.15 to 0.9 eV too low, or 4 to 26% of its gap.", "Where Ti has a partly filled d or f shell, its levels are less sure, since r²SCAN misplaces such a shell. That near the valence-band top, and at so high a charge, (+2/+1) may not lie in the gap at all, given the error of the correction for the cell's size. That near the conduction-band bottom, and at so high a charge, (0/−2) may not lie in the gap at all, given the error of the correction for the cell's size.", "The level (+2/+1) lies inside r²SCAN's own valence band, and would leave the gap if it moved with that edge to HSE06's.", "The formation energies count from the elements at 0 K, and not from a real growth, since a compound that limits that is held out so that predictions can be checked on it. So they don't tell how readily the defect forms, and may be below zero."], "on HSE06": ["Our DFT code then relaxed the perfect cell and five of the defect's structures in HSE06, on the same lattice but without dispersion forces. The perfect cell's atoms moved by up to 0.02 Å, which gained 0.02 eV, and the defect's structures were given the same moves beforehand. The valence-band top and the gap of 1.64 eV are HSE06's by our DFT code for the crystal's own cell, whose atoms were relaxed likewise, but on a k-mesh and with its symmetry kept. That widened the gap by 0.02 eV.", "At each structure's end our DFT code searched for a lower electronic state, with the net spin free. The atoms were held in that search, so it can miss a state that is lower only once they have moved. For the states that count it found none more than 0.03 eV lower.", "With r²SCAN+rVV10, VASP also relaxed the states that are stable or nearly so in a larger supercell, of 144 atoms whose images lie 15.3 Å apart, and corrected them likewise. That changed their energies by −0.02 eV at +2, +0.01 eV at +1, 0.00 eV at 0, −0.04 eV at −1 and −0.06 eV at −2. In that cell they and the perfect crystal were last relaxed with four k-points in place of one, which by itself changed their energies by up to 0.06 eV. HSE06 wasn't run in that cell, and its energies at those charges are given the same changes. Any other charge takes the change of the nearest one that was repeated.", "As the Fermi level rises through the gap, the defect's charge goes from +1 to 0, then −2. (+1/0) lies 0.64 eV above the valence-band top and 0.99 eV below the conduction-band bottom. (0/−2) lies 1.48 eV above the valence-band top and 0.16 eV below the conduction-band bottom. It takes more than one electron at once (negative U), and there the charge −1 lies 0.13 eV higher.", "Counting from the valence-band top, the study from r²SCAN+rVV10's energies, in HSE06's gap of 1.62 eV on r²SCAN's structure, has (+2/+1) at 0.05 eV; (+1/0) at 0.67 eV; (0/−2) at 1.33 eV.", "At a charge of +1, with one unpaired electron and 89% of the atoms' spin on one Ti, it has 4 S at 2.40 to 2.60 Å, where Ge had 3 S at 2.43 Å, and lies 0.6 Å off the site. At a charge of 0, with two unpaired electrons and 82% of the atoms' spin on one Ti, it has 4 S at 2.51 to 2.65 Å and 2 Ge at 3.03 to 3.06 Å, where Ge had 3 S at 2.43 Å, and lies 0.6 Å off the site. At a charge of −2, with two unpaired electrons and 76% of the atoms' spin on one Ti, it has 4 S at 2.49 to 2.63 Å and 2 Ge at 2.69 Å, where Ge had 3 S at 2.43 Å, and lies 0.8 Å off the site.", "At a charge of +2 it can rearrange, but the best such structure that was found misses being stable by 0.25 eV where it comes nearest: it has 5 S at 2.23 to 2.57 Å, where Ge had 3 S at 2.43 Å, and lies 0.8 Å off the site.", "The defect's own relaxation in HSE06 gained 0.04 eV at +2, 0.02 eV at +1, 0.05 eV at 0, 0.04 eV at −1 and 0.05 eV at −2.", "At a charge of +1 the defect can capture an electron from the conduction-band bottom, which frees 0.99 eV. The atoms then move, by 1.8 amu^½ Å in mass-weighted distance, and give 0.22 eV to phonons, so the emission peaks at 0.78 eV. Of that relaxation, 0.07 eV is the correction for the cell's size, mostly for the ions' polarisation beyond it. The motion and its forces are only those within the cell. By the forces that set off that motion, the phonons' mean energy is 34 meV, and so the Huang–Rhys factor is 6.4. That makes the band 0.20 eV wide at half its height in the cold, and 0.27 eV at 300 K. The two states' parabolas cross 0.70 eV up, which is the classical barrier to capture without light. Any error in HSE06's gap passes into these energies. Stiff modes rule the phonons' mean energy, so the Huang–Rhys factor is a lower bound. This isn't the light of a transition within Ti's own d or f shells, which wasn't calculated. This hybrid's light, as it's calculated here, wasn't checked against measurement.", "Where Ti has a partly filled d or f shell, its levels are less sure, since its starting structures and spins come from semilocal functionals, and a hybrid too can misplace such a shell. That near the conduction-band bottom, and at so high a charge, (0/−2) may not lie in the gap at all, given the error of the correction for the cell's size."], "on DD-RSH-CAM": ["Our DFT code then relaxed the perfect cell and six of the defect's structures in DD-RSH-CAM, on the same lattice but without dispersion forces. The perfect cell's atoms moved by up to 0.01 Å, which gained 0.01 eV, and the defect's structures were given the same moves beforehand. The valence-band top and the gap of 1.57 eV are DD-RSH-CAM's by our DFT code for the crystal's own cell, whose atoms were relaxed likewise, but on a k-mesh and with its symmetry kept. That widened the gap by 0.01 eV. DD-RSH-CAM's share of exact exchange falls from 100% at short range to 9% at long range, which is the inverse of the crystal's electronic permittivity, and is half way between at 0.4 Å.", "At each structure's end our DFT code searched for a lower electronic state, with the net spin free. The atoms were held in that search, so it can miss a state that is lower only once they have moved. For the states that count it found none more than 0.03 eV lower.", "At a charge of −1 the defect was also relaxed from the structure and spin that it has in HSE06, which gave no clearly lower state that it holds tightly.", "With r²SCAN+rVV10, VASP also relaxed the states that are stable or nearly so in a larger supercell, of 144 atoms whose images lie 15.3 Å apart, and corrected them likewise. That changed their energies by −0.02 eV at +2, +0.01 eV at +1, 0.00 eV at 0, −0.04 eV at −1 and −0.06 eV at −2. In that cell they and the perfect crystal were last relaxed with four k-points in place of one, which by itself changed their energies by up to 0.06 eV. DD-RSH-CAM wasn't run in that cell, and its energies at those charges are given the same changes. Any other charge takes the change of the nearest one that was repeated.", "As the Fermi level rises through the gap, the defect's charge seems to go from +1 to 0, then −2. (+1/0) isn't settled, and came out 0.59 eV above the valence-band top and 0.98 eV below the conduction-band bottom. (0/−2) isn't settled: at a charge of −1, a further hole may well be held like the one before it, but this method can't show by how much. Whatever that state's energy, the charges 0 and −2 cross 1.50 eV above the valence-band top and 0.07 eV below the conduction-band bottom. The charge of 0 may not be stable at all, since the state at a charge of −1 may lie lower.", "Counting from the valence-band top, the study from r²SCAN+rVV10's energies, in HSE06's gap of 1.6 eV, has (+2/+1) at 0.05 eV; (+1/0) at 0.67 eV; (0/−2) at 1.33 eV. That puts (+2/+1) 1.57 eV, (+1/0) 0.95 eV and (0/−2) 0.29 eV below HSE06's conduction-band bottom.", "At a charge of +1, with one unpaired electron and 90% of the atoms' spin on one Ti, it has 4 S at 2.41 to 2.59 Å, where Ge had 3 S at 2.44 Å, and lies 0.6 Å off the site. At a charge of 0, with two unpaired electrons and 84% of the atoms' spin on one Ti, it has 4 S at 2.53 to 2.68 Å and 2 Ge at 3.06 Å, where Ge had 3 S at 2.44 Å, and lies 0.6 Å off the site. At a charge of −2, with two unpaired electrons and 79% of the atoms' spin on one Ti, it has 4 S at 2.50 to 2.67 Å and 2 Ge at 2.76 Å, where Ge had 3 S at 2.44 Å, and lies 0.7 Å off the site.", "At a charge of +2 it can rearrange, but the best such structure that was found misses being stable by 0.40 eV where it comes nearest: it has 5 S at 2.23 to 2.56 Å, where Ge had 3 S at 2.44 Å, and lies 0.8 Å off the site.", "In DD-RSH-CAM some of the charge is in a band at a charge of −1, so that state is left out.", "The defect's own relaxation in DD-RSH-CAM gained 0.05 eV at +2, 0.03 eV at +1, 0.08 eV at 0 and 0.07 eV at −2.", "The following capture's numbers are only for information, and aren't settled, since its level isn't. At a charge of +1 the defect can capture an electron from the conduction-band bottom, which frees 0.98 eV. The atoms then move, by 2.0 amu^½ Å in mass-weighted distance, and give 0.23 eV to phonons, so the emission peaks at 0.75 eV. Of that relaxation, 0.07 eV is the correction for the cell's size, mostly for the ions' polarisation beyond it. The motion and its forces are only those within the cell. By the forces that set off that motion, the phonons' mean energy is 33 meV, and so the Huang–Rhys factor is 7.0. That makes the band 0.21 eV wide at half its height in the cold, and 0.28 eV at 300 K. The two states' parabolas cross 0.59 eV up, which is the classical barrier to capture without light. Any error in DD-RSH-CAM's gap passes into these energies.", "Where Ti has a partly filled d or f shell, its levels are less sure, since its starting structures and spins come from semilocal functionals, and a hybrid too can misplace such a shell.", "These further numbers aren't settled. A state at a charge of −1 isn't counted, since some of the charge is in a band. If it is counted, then by DD-RSH-CAM's own states, at +2, +1, 0, −1 and −2, the metastable (−1/−2) lies 0.09 eV below the conduction-band bottom. The energy of so spread an electron depends on the cell. At its one k-point, the perfect crystal's lowest empty level lies 0.13 eV above the conduction-band bottom, and the electron gains up to 0.15 eV by exchange with itself."]}, "run_times": ["HSE06 single point, with a search for lower states, in our DFT code, 2 runs (64 atoms): 227 to 349 s each on 8 vCPUs (AMD EPYC).", "HSE06 relaxation, with a search for lower states, in our DFT code, 6 runs (64 atoms): 324 to 1,253 s each on 8 vCPUs (AMD EPYC, Intel Xeon).", "HSE06 band edges of the host in our DFT code, 2 runs (16 atoms): 45 to 98 s each on 16 vCPUs (Intel Xeon).", "HSE06 relaxation of the host's own cell in our DFT code (16 atoms): 64 s on 8 vCPUs (Intel Xeon).", "DD-RSH-CAM single point, with a search for lower states, in our DFT code, 2 runs (64 atoms): 594 to 1,193 s each on 8 vCPUs (Intel Xeon).", "DD-RSH-CAM relaxation, with a search for lower states, in our DFT code, 7 runs (64 atoms): 632 to 3,256 s each on 8 vCPUs (AMD EPYC, Intel Xeon).", "DD-RSH-CAM band edges of the host in our DFT code, 2 runs (16 atoms): 66 to 135 s each on 16 vCPUs (Intel Xeon).", "DD-RSH-CAM relaxation of the host's own cell in our DFT code (16 atoms): 215 s on 8 vCPUs (Intel Xeon).", "HSE06 single point of a reference in our DFT code, 2 runs (2 atoms): 20 to 21 s each on 8 vCPUs (AMD EPYC).", "r²SCAN+rVV10 single point, with a search for lower states, in our DFT code, 5 runs (64 atoms): 67 to 331 s each on 8 vCPUs (AMD EPYC, Intel Xeon).", "r²SCAN+rVV10 single point of a reference in our DFT code, 2 runs (2 atoms): 3 to 7 s each on 8 vCPUs (AMD EPYC).", "G₀W₀ of the host in our DFT code (16 atoms): 107 s on 16 vCPUs (Intel Xeon).", "G₀W₀ of a doped supercell in our DFT code (64 atoms): 69 s on 16 vCPUs (AMD EPYC)."]}